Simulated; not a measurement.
{"formula": "LiCaPO4", "space_group": "P31c", "property": "electronic permittivity and Born charges", "method": {"name": "HSE06 perturbation theory, with the ions held, on the structure from r²SCAN", "program": "dft", "known_error": "In our tests of HSE06 on 19 crystals without moments, the electronic permittivity was typically 2% from the measured one, and at worst 35% too low."}, "notes": ["The indices and the reflectance, at normal incidence, hold well below the gap and above the vibrations, and the polarisability is by Clausius and Mossotti's relation. A single permittivity is a mean over directions, and the single index and the reflectance follow from the mean electronic permittivity. The principal indices are listed lowest first, and the birefringence is their spread.", "Tensors have x along a and y in the plane of a and b, and a Born tensor is that of the atom at its site's listed position, with a row for each direction of the field. An element's sites are numbered in the structure's order.", "The structure's stability wasn't tested in HSE06.", "The remaining notes are on the crystal's structure and ground state.", "The gap in r²SCAN is typically 20 to 30% too narrow, by our tests."], "structure": {"cell": {"a": 7.493, "c": 9.98}, "sites": [["Li", "6c", 0.0415, 0.234, 0], ["Ca", "6c", 0.0157, 0.533, 0.2226], ["P", "2a", 0, 0, 0.245], ["P", "2b", "1/3", "2/3", 0.5002], ["P", "2b", "1/3", "2/3", 0.9287], ["O", "2a", 0, 0, 0.3998], ["O", "2b", "1/3", "2/3", 0.0829], ["O", "2b", "1/3", "2/3", 0.3452], ["O", "6c", 0.1036, 0.8786, 0.1917], ["O", "6c", 0.1646, 0.4589, 0.5543], ["O", "6c", 0.2144, 0.4464, 0.8718]], "relaxed_in": "r²SCAN", "starting_structure": "a measured one from the Crystallography Open Database"}, "values": {"electronic_permittivity": 2.59, "refractive_index": 1.61, "principal_refractive_indices": [1.608, 1.608, 1.615], "birefringence": 0.007, "reflectance_below_the_gap": 0.055, "electronic_polarisability_Å3_per_formula_unit": 6.69, "electronic_permittivity_tensor": [[2.58, 0, 0], [0, 2.58, 0], [0, 0, 2.61]], "born_charges_e": [{"site": "Li", "mean": 1.07, "tensor": [[1.03, -0.06, -0.07], [-0.05, 1.06, -0.11], [-0.07, 0.02, 1.12]]}, {"site": "Ca", "mean": 2.41, "tensor": [[2.42, 0.11, -0.01], [0.12, 2.45, 0.01], [-0.03, 0.06, 2.34]]}, {"site": "P1", "mean": 3.45, "tensor": [[3.56, 0.05, 0], [-0.05, 3.56, 0], [0, 0, 3.22]]}, {"site": "P2", "mean": 3.17, "tensor": [[2.99, 0.14, 0], [-0.14, 2.99, 0], [0, 0, 3.53]]}, {"site": "P3", "mean": 3.1, "tensor": [[2.87, 0.03, 0], [-0.03, 2.87, 0], [0, 0, 3.55]]}, {"site": "O1", "mean": -1.64, "tensor": [[-1.28, -0.02, 0], [0.02, -1.28, 0], [0, 0, -2.34]]}, {"site": "O2", "mean": -1.79, "tensor": [[-1.37, -0.02, 0], [0.02, -1.37, 0], [0, 0, -2.63]]}, {"site": "O3", "mean": -1.8, "tensor": [[-1.39, 0, 0], [0, -1.39, 0], [0, 0, -2.64]]}, {"site": "O4", "mean": -1.76, "tensor": [[-2.08, 0.51, 0.29], [0.52, -1.86, -0.13], [0.26, -0.15, -1.33]]}, {"site": "O5", "mean": -1.63, "tensor": [[-1.44, -0.35, 0.18], [-0.29, -1.91, 0.25], [0.17, 0.25, -1.52]]}, {"site": "O6", "mean": -1.59, "tensor": [[-1.36, -0.06, 0.03], [-0.03, -1.9, -0.26], [0.04, -0.26, -1.51]]}]}, "ground_state": {"method": "r²SCAN", "program": "dft", "energy_above_hull_meV_per_atom": 4, "magnetic_order": "none"}, "run_times": {"this_property": ["HSE06 single point (42 atoms, 2×2×2 k-mesh): 33 s on 16 vCPUs (Intel Xeon).", "HSE06 DFPT permittivity and Born charges with their ground state (42 atoms, 2×2×2 k-mesh, further k-points of its own for the field's response): 1.7 min on 16 vCPUs (Intel Xeon).", "Together these used 36 vCPU-minutes."]}}